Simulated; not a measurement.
{"formula": "PbBiO2Cl", "space_group": "Cmcm", "property": "relaxed structure and ground state", "method": {"name": "r²SCAN", "program": "dft", "spin_orbit_shift_from": {"band gap": "r²SCAN+SOC", "formation energy": "r²SCAN+SOC"}, "in_general": "The crystal is relaxed with density functional theory in a plane-wave PAW code, using r²SCAN, a meta-GGA functional, with spin. DFT starts from a learned potential's guess (PET-MAD or PET-OMat) where that lies near the starting structure, and from the starting structure too where the guess goes far. A few collinear magnetic orders are tried wherever a moment survives, and the relaxation keeps the starting symmetry unless such an order lowers it. All this is at 0 K, for perfectly ordered crystals, without zero-point energy, spin–orbit coupling, a Hubbard U or long-range dispersion forces."}, "values": {"volume_Å3_per_atom": 19.74, "density_g_per_cm3": 8.13, "formation_energy_eV_per_atom": -1.433, "cohesive_energy_eV_per_atom": 3.85, "band_gap_eV": 2.57, "least_direct_gap_eV": 2.58, "formation_energy_with_spin_orbit_eV_per_atom": -1.286, "band_gap_with_spin_orbit_eV": 2.38, "magnetic_order": "none"}, "structure": {"cell": {"a": 5.649, "b": 12.501, "c": 5.592}, "sites": [["Pb", "4c", 0, 0.1064, 0.25], ["Bi", "4c", 0, 0.4118, 0.25], ["O", "8e", 0.2634, 0, 0], ["Cl", "4c", 0, 0.7549, 0.25]], "relaxed_in": "r²SCAN", "starting_structure": "a measured one from the Crystallography Open Database", "before_relaxation": {"space_group": "Cmcm", "cell": {"a": 5.627, "b": 12.425, "c": 5.575}, "sites": [["Pb", "4c", 0, 0.115, 0.25], ["Bi", "4c", 0, 0.41, 0.25], ["O", "8e", 0.25, 0, 0], ["Cl", "4c", 0, 0.75, 0.25]]}}, "measured": ["Measured at an unlisted temperature: a = 5.627 Å, b = 12.425 Å and c = 5.575 Å (Arkiv for Mineralogi och Geologi 2, 565, 1960; COD 9012425). The relaxed volume is 1.3% larger. In the measured cell, the relaxed fractional coordinates put every atom within 0.11 Å of its measured place."], "notes_on_the_results": {"notes": ["Relaxed PbBiO₂Cl: space group Cmcm, 10 atoms in the primitive cell, 19.74 Å³ per atom, 8.13 g/cm³", "Neighbours: Pb has 4 O at 2.44 Å and 4 Cl (2 at 3.29 and 2 at 3.38 Å). Bi has 4 O at 2.23 Å [BiO₄, all to one side, with angles of 74, 78 and 121°]. O has 2 Bi at 2.23 Å and 2 Pb at 2.44 Å. Cl has 4 Pb (2 at 3.29 and 2 at 3.38 Å). The shortest Bi–Bi distance is 3.56 Å, Pb–Bi 3.73 Å and Pb–Pb 3.86 Å.", "Formation energy: −1.433 eV per atom, from fcc Pb (space group Fm-3m), rhombohedral Bi (space group R-3m), O₂ molecules and Cl₂ molecules.", "Magnetism: no moments survive from a start with parallel spins.", "Band gap (r²SCAN): 2.57 eV, indirect, from a point near k = (0.58, 0, 0.42) to Γ. The least direct gap is 2.58 eV, at Γ. Here k is in the reciprocal axes of the conventional cell.", "Band gap in r²SCAN, with spin–orbit coupling: 2.38 eV, against 2.57 eV without it. With it the least direct gap is 2.41 eV.", "In r²SCAN the coupling raises the formation energy by 0.147 eV per atom, to −1.286."]}, "run_times": {"this_calculation": ["r²SCAN single point, 2 runs (10 atoms): 4 s (36 k-points) and 6 s (48 k-points, spin-polarised) on 4 vCPUs (AMD EPYC).", "r²SCAN relaxation (10 atoms, 48 k-points, 7 steps): 9 s on 4 vCPUs (AMD EPYC).", "r²SCAN relaxation (10 atoms, 200 k-points, 2 steps): 10 s on 16 vCPUs (Intel Xeon).", "r²SCAN single point with band energies, 3 runs (10 atoms, 48 k-points): from 5 s (bands at 8 k-points) to 7 s (bands at 35 k-points) on 4 vCPUs (AMD EPYC), summing to 19 s.", "r²SCAN+SOC single point with band energies, 2 runs (10 atoms, 36 k-points): 7 s (bands at 11 k-points) and 8 s (with a search for the band edges over many further k-points) on 16 vCPUs.", "Together these used 9.2 vCPU-minutes."]}}